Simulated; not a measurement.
{"formula": "AlRu2O6", "space_group": "P321", "property": "magnetic moments under pressure", "method": {"name": "r²SCAN, from cells of slightly less and more volume with the shape and atoms relaxed, at 0 K", "program": "dft", "known_error": "In our tests of r²SCAN on three strongly magnetic metals, the net moment's fall with pressure was within 12% of the measured one in two of them, but three times too small in YFe₂, and in 29 crystals whose d ln m/d ln V was 1 or more, another meta-GGA found no magnetic order in half, and typically differed by a factor of two in the rest."}, "notes": ["The remaining notes are on the crystal's structure and ground state.", "Without a U, r²SCAN can turn an insulating oxide or halide with moments into a metal.", "r²SCAN can give a metal moments that are too large, or that the real one lacks, and can choose the wrong order."], "caution": "The crystal's structure or ground state is in some doubt; see the notes after the results.", "structure": {"cell": {"a": 8.418, "c": 4.316}, "sites": [["Al", "1a", 0, 0, 0], ["Al", "2d", "1/3", "2/3", 0.4921], ["Ru", "3e", 0.3466, 0, 0], ["Ru", "3f", 0.6806, 0, 0.5], ["O", "6g", 0.1031, 0.2174, 0.2305], ["O", "6g", 0.1169, 0.5702, 0.256], ["O", "6g", 0.2176, 0.4492, 0.7278]], "relaxed_in": "r²SCAN", "starting_structure": "a calculated one from the Alexandria database"}, "values": {"log_moment_slope_with_log_volume": 0.77, "hydrostatic_bulk_modulus_GPa": 244}, "ground_state": {"method": "r²SCAN", "program": "dft", "energy_above_hull_meV_per_atom": 23, "magnetic_order": "antiferromagnetic", "kind_of_order_is_decided_in_this_method": false}, "notes_on_the_results": {"notes": ["With 2% less and more volume (steps of 0.02 in ln V), and the shape and atoms relaxed, in the same magnetic order, the pressure changes by +5.09 and −4.66 GPa, which is a bulk modulus of 244 GPa. Each 1% of volume changes a by 0.25% and c by 0.50%.", "The integral of the spin density's size, which is 0.43 μB per atom, changes by −1.57% when squeezed and by +1.52% when stretched, so d ln m/d ln V is 0.77.", "The remaining notes are on the crystal's structure and ground state.", "The magnetic order is undecided, since the lowest states are too close to rank with confidence.", "In its magnetic order, a distortion strains the crystal by up to 0.7% and shifts atoms by up to 0.02 Å, which is averaged out in the structure that is given.", "The ground state leaves out spin–orbit coupling, which is strong on Ru, and can change or remove the moments, and with them the order and any gap."]}, "run_times": {"this_property": ["r²SCAN relaxation in a fixed cell, 7 runs (54 atoms, 180 k-points, spin-polarised): from 2.5 min (2 steps) to 6.3 min (7 steps) on 16 vCPUs (AMD EPYC), summing to 34 min."]}}